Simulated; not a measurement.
{"formula": "VSb2", "space_group": "I4/mcm", "property": "magnetic ordering temperature, exchange couplings and magnons", "method": {"name": "r²SCAN linear response, with a classical Monte Carlo", "program": "The DFT code and UppASD 6.0.2"}, "notes": ["The spins are turned slightly, with all the electrons free to relax, and the energy is mapped on E = −Σ J e·e over pairs of unit vectors, so a positive J favours parallel spins.", "The Curie–Weiss temperature is much rougher than an ordering temperature, and can have the wrong sign where couplings compete.", "A coupling's neighbours are the number of such pairs that an atom of its first site has, on average.", "The values leave out spin–orbit coupling.", "The remaining notes are on the crystal's structure and ground state.", "A real form can lie above another if it is made at high pressure or temperature. DFT can also misrank two forms, as r²SCAN puts rutile above anatase, and hcp Co above bcc.", "r²SCAN can give a metal moments that are too large, or that the real one lacks, and can choose the wrong order.", "r²SCAN's large moments on V made several metals' volumes over 5% too large in our tests."], "caution": "Some of these results are doubtful; see the notes after them.", "values": {"neel_temperature_K": 763, "mean_field_temperature_K": 896, "curie_weiss_temperature_K": -663, "model_keeps_the_order": true, "magnon_bandwidth_meV": 298, "fastest_magnon_speed_km_per_s": 130, "mean_spins_with_what_they_induce_μB": {"V": 1.9}, "chief_couplings": [{"pair": "V–V", "distance_Å": 3.0, "neighbours": 2, "spins": "opposed", "J_meV": -11.7}, {"pair": "V–V", "distance_Å": 5.51, "neighbours": 8, "spins": "opposed", "J_meV": -9.1}, {"pair": "V–V", "distance_Å": 6.0, "neighbours": 2, "spins": "parallel", "J_meV": 5.2}, {"pair": "V–V", "distance_Å": 6.54, "neighbours": 4, "spins": "parallel", "J_meV": 3.9}, {"pair": "V–V", "distance_Å": 7.2, "neighbours": 8, "spins": "opposed", "J_meV": -15.0}, {"pair": "V–V", "distance_Å": 8.88, "neighbours": 8, "spins": "parallel", "J_meV": -4.1}, {"pair": "V–V", "distance_Å": 9.25, "neighbours": 4, "spins": "parallel", "J_meV": 6.9}]}, "structure": {"cell": {"a": 6.542, "c": 5.999}, "sites": [["V", "4a", 0, 0, 0.25], ["Sb", "8h", 0.1546, 0.6546, 0]], "relaxed_in": "r²SCAN", "starting_structure": "a measured one from the Crystallography Open Database"}, "ground_state": {"method": "r²SCAN", "program": "dft", "energy_above_hull_meV_per_atom": 105, "magnetic_order": "antiferromagnetic"}, "notes_on_the_results": {"notes": ["The state that began with all its spins parallel has moments of quite other sizes, and lies 68 meV per spin above this order in r²SCAN, which is far less than in the model. So its spins don't follow the model, and none of these values can be relied on.", "In this calculation it is a metal.", "All of one atom's couplings add up to: V +232 meV. In such a sum each counts as positive where it favours this order. The model fades them out between 12 and 24 Å, and each sum is of the faded ones, though the chief couplings are given whole. In the model, parallel spins lie 202 meV per spin above this order, with the structure held.", "In the model this order is stable against every small turn, so no spiral, canting or other order lies lower.", "Couplings that oppose this order cancel 33% of those that favour it. The Monte Carlo's figure is sensitive to errors in that share.", "The magnons are from linear spin-wave theory without anisotropy. The long waves' speed in the slowest direction couldn't be settled. The higher magnons would be broadened by the electrons' spin flips.", "The response is on a k-mesh of 432 points, with a smearing of 0.1 eV.", "A metal's distant couplings converge slowly. In our test on 142 metals of up to 16 atoms, by the force theorem, a k-mesh 1.5 times as fine, with the couplings faded out by 36 Å, changed the mean-field temperature by a median 1%. It changed those stiffnesses and magnon speeds that we would give as values by a median 3%, and one in ten by over 14%, and it reversed the order's stability against small turns in 9 of the metals.", "The remaining notes are on the crystal's structure and ground state.", "Its volume ends 6% larger and its cell's c ends 6% longer than in the measured structure from which it began, which is beyond the usual error.", "Another structure of this formula, one built by analogy with a form of CrSb₂, in space group Pnnm, lies 50 meV per atom below the crystal."]}, "run_times": {"this_property": ["r²SCAN single point (12 atoms, 54 k-points, spin-polarised, light settings): 5 s on 4 vCPUs (AMD EPYC).", "r²SCAN single point with exchange couplings (12 atoms, 432 k-points, spin-polarised): 6.3 min on 8 vCPUs (Intel Xeon).", "UppASD, classical Heisenberg Monte Carlo temperature scan with the model's ground state and spin waves (4 spins and 1,840 couplings per cell, supercells of some thousands of spins): 6.8 min on 2 vCPUs (AMD EPYC).", "Together these used 64 vCPU-minutes."]}}